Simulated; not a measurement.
{"formula": "CeCrS3", "space_group": "Pnma", "property": "electronic permittivity and Born charges", "method": {"name": "HSE06 perturbation theory, with the ions held, on the structure from r²SCAN, in its magnetic order and averaged over that order's domains", "program": "dft", "known_error": "In our tests of HSE06 on 15 magnetic insulators, beside four in which it gave no value or didn't finish, the electronic permittivity was typically 6% from the measured one, and no crystal's mean error was much over 10%, except in two compounds of Eu, whose values were 20 and 51% too high."}, "notes": ["The structure's stability wasn't tested in HSE06.", "The remaining notes are on the crystal's structure and ground state.", "The measured crystal that matches it was made under high pressure, and may be only metastable at normal pressure.", "r²SCAN leaves the 4f electron of trivalent Ce at the Fermi level, which can make an insulator a metal. A partly filled 4f shell has several states in r²SCAN, and a calculation can end in one that is up to 0.1 eV per atom above the lowest.", "Beside the open 4f shell of trivalent Ce, Eu or Yb, the gap in r²SCAN usually opens at the 4f levels, and was 4 to 8 times too narrow in our tests on five oxides.", "r²SCAN can choose the wrong magnetic order, or give one to a crystal that really has none."], "caution": "Some of these results are doubtful; see the notes after them.", "structure": {"cell": {"a": 7.835, "b": 3.785, "c": 13.116}, "sites": [["Ce", "4c", 0.0868, 0.25, 0.1716], ["Cr", "4c", 0.3417, 0.25, 0.9475], ["S", "4c", 0.1963, 0.25, 0.7881], ["S", "4c", 0.3367, 0.25, 0.506], ["S", "4c", 0.4852, 0.25, 0.1073]], "relaxed_in": "r²SCAN", "starting_structure": "a measured one from the Crystallography Open Database"}, "values": {"electronic_permittivity": null, "refractive_index": null, "principal_refractive_indices": null, "birefringence": null, "reflectance_below_the_gap": null, "electronic_polarisability_Å3_per_formula_unit": null, "electronic_permittivity_tensor": null, "born_charges_e": null}, "ground_state": {"method": "r²SCAN", "program": "dft", "energy_above_hull_meV_per_atom": 0, "magnetic_order": "ferrimagnetic", "kind_of_order_is_decided_in_this_method": false}, "notes_on_the_results": {"notes": ["The numbers that follow are only as calculated, and are too unsure to count as results. The response to a field didn't converge with the k-points of our usual mesh, and a run on a finer one gave no result.", "Electronic permittivity ε∞, with the ions held: 8.33 along a, 9.51 along b and 8.10 along c, with a mean of 8.65. Well below the gap and above the vibrations, the mean gives a refractive index of 2.940, and the birefringence is 0.239.", "Born charges in e, as means over directions: Ce +4.47 (principal values +4.01, +4.52 and +4.88), Cr +2.51 (principal values +1.49, +2.40 and +3.63), S1 −2.48 (principal values −2.83, −2.35 and −2.28), S2 −2.43 (principal values −3.33, −2.48 and −1.47), S3 −2.07 (principal values −2.43, −1.97 and −1.80).", "Where the gap without exact exchange is narrow or closed, as it is here, HSE06's electronic permittivity can be far off.", "The remaining notes are on the crystal's structure and ground state.", "The magnetic order is undecided, since the lowest states are too close to rank with confidence.", "Relaxing the crystal in its magnetic order failed or led to another order, so its structure is not its own minimum.", "A distortion to a lower symmetry shifts atoms by up to 0.02 Å, which is averaged out in the structure that is given."]}, "run_times": {"this_property": ["HSE06 single point (20 atoms, 24 k-points, spin-polarised): 2.1 h on 16 vCPUs (Intel Xeon).", "HSE06 DFPT permittivity and Born charges with their ground state (20 atoms, 24 k-points, spin-polarised): 3.4 h on 32 vCPUs (AMD EPYC).", "PBEsol+U single point, with its SCF unconverged (40 atoms, 12 k-points, spin-polarised): 11 min on 16 vCPUs (AMD EPYC).", "PBEsol+U single point, 8 runs (spin-polarised): from 2.5 min (40 atoms, 12 k-points) to 22 min (40 atoms, 60 k-points) on 16 vCPUs, summing to 55 min.", "PBEsol+U search for the lowest filling of the orbitals (40 atoms, 4 k-points, spin-polarised, light settings): 7.5 min on 16 vCPUs (Intel Xeon).", "PBEsol+U single point with band energies, 2 runs (20 atoms, 112 k-points, spin-polarised): 2.9 min (bands at 7 k-points) and 10 min (bands at 166 k-points) on 16 vCPUs.", "HSE06 DFPT permittivity and Born charges with their ground state, unfinished (20 atoms, 108 k-points, spin-polarised): 20 h on 32 vCPUs (Intel Xeon).", "Together these used 807 vCPU-hours."]}}